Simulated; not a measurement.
{"formula": "MgPd2Zn5", "space_group": "Pbam", "property": "orbital make-up of the electronic states", "method": {"name": "r²SCAN, with Löwdin's projections of the states", "program": "our DFT code", "known_error": "In our tests on 61 crystals, our DFT code and VASP agreed within 0.05 eV on a centre and 1 point on a share nine times in ten, but another choice of orbitals often changes a share by 10 to 60% of itself, and typically moves a centre by 0.1 eV, or by 0.3 for an early metal's d and 0.7 for a metal's p."}, "notes": ["Our DFT code projects the states on free atoms' orbitals, made orthogonal by Löwdin's method, and our own script averages over energy, so counts and shares are approximate.", "A shell's centre is the mean energy of the middle 80% of its filled states, over all its element's atoms, and its marks are the means around their 10% and 90% points. Its count includes its share of the bonds, so a formally empty shell has one too.", "In our tests against measurement (in arXiv:1505.05245 and arXiv:2007.11150), r²SCAN put the d states of Zn and Cd 1.6 to 3.2 eV too high.", "Energies are from the Fermi level, and states are counted down to −12 eV, or −17 for Zn 3d. A shell may have gaps between its marks, so its centre is a mean and needn't be a level. Weight in a distant band can pull a mark far out, and the centre too.", "Densities of states are of both spins, and are converged to about 5%, except beside narrow peaks and in dips. Those at the Fermi level are averaged over about 0.1 eV, so beside a steep edge they take in its tail."], "caution": "Some of these results are doubtful; see the notes after them.", "structure": {"cell": {"a": 5.534, "b": 11.026, "c": 3.771}, "sites": [["Mg", "2a", 0, 0, 0], ["Pd", "4h", 0.2443, 0.1269, 0.5], ["Zn", "2c", 0, 0.5, 0], ["Zn", "4g", 0.0028, 0.7455, 0], ["Zn", "4h", 0.2402, 0.3716, 0.5]], "relaxed_in": "r²SCAN", "starting_structure": "a calculated one from the Alexandria database"}, "values": {"filled_shells": {"Pd 4d": {"electrons_per_atom": 9.6, "centre_eV": -3.53, "lower_mark_eV": -5.2, "upper_mark_eV": -2.2}, "Zn 3d": {"electrons_per_atom": 10.0, "centre_eV": -7.78, "lower_mark_eV": -8.3, "upper_mark_eV": -7.2}}, "states_at_the_fermi_level_per_eV_per_atom": 0.28, "mean_states_per_eV_per_atom_in_ranges_from_the_fermi_level": {"−1.5 to 0 eV": 0.33, "−0.3 to 0 eV": 0.29, "0 to 0.3 eV": 0.27, "0 to 1.5 eV": 0.24}, "shares_at_the_fermi_level_percent": {"Pd 4d": 13, "Zn 3d": 1, "the rest": 86}, "states_at_the_fermi_level_per_eV_per_atom_of_its_element": {"Pd 4d": 0.14, "Zn 3d": 0.006}}, "ground_state": {"method": "r²SCAN", "program": "our DFT code", "energy_above_hull_meV_per_atom": 46, "magnetic_order": "none"}, "notes_on_the_results": {"notes": ["Within 1.5 eV of the Fermi level the density of states, per eV and atom and averaged over about 0.1 eV, is highest (0.41) at −1.30 eV. Within 1.5 eV of the Fermi level it is lowest (0.21) at +0.90 eV.", "The rest of the states lies in shells that aren't named, such as most elements' outer s, or in no orbital, as between the atoms. At the Fermi level it is so large that the named shells are a poor description. Most metals' empty p shells aren't projected on, so their neighbours' counts and shares take in part of that weight."]}, "run_times": {"this_property": ["Our DFT code, r²SCAN single point with density of states (16 atoms, 280 k-points, 1,224-point k-mesh for the density of states): 45 s on 16 vCPUs (AMD EPYC)."]}}